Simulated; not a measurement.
{"formula": "BaZnGa6", "space_group": "P4/mmm", "property": "phonon-limited electrical resistivity", "method": {"name": "Harmonic phonons and their coupling to the electrons by linear response in r²SCAN, without spin–orbit coupling, and then the Boltzmann equation, whose result our own script scales to the converged plasma energy", "program": "dft", "known_error": "In our tests it gave 0.35 to 1.6 times the measured resistivities of 37 compounds, and typically 0.85 times."}, "notes": ["The mesh of phonons stands for a supercell 12 Å wide. The electrons' smearing of 0.4 eV, with which the phonons were calculated, can hide a weak charge-density wave. For the sums over the Fermi surface, the phonons and their coupling were interpolated onto a much denser mesh.", "The resistivity that is given without an axis is the inverse of the conductivity's mean over directions, the mean free path is a mean too, and the plasma energy a root mean square.", "In our tests on 20 superconductors, λ in r²SCAN was typically 1.5 times the value inferred from experiment."], "caution": "Some of these results are doubtful; see the notes after them.", "structure": {"cell": {"a": 4.592, "c": 7.808}, "sites": [["Ba", "1a", 0, 0, 0], ["Zn", "1b", 0, 0, 0.5], ["Ga", "2h", 0.5, 0.5, 0.165], ["Ga", "4i", 0, 0.5, 0.3321]], "relaxed_in": "r²SCAN", "starting_structure": "a calculated one from the Alexandria database"}, "values": {"resistivity_300K_microohm_cm": 20, "resistivity_by_axis_300K_microohm_cm": {"a": 16, "c": 42}, "resistivity_rise_300K_percent_per_K": 0.35, "resistivity_77K_microohm_cm": 3.9, "resistivity_of_8nm_wire_along_best_of_three_axes_300K_microohm_cm": 32, "current_weighted_mean_free_path_300K_nm": 9.3, "drude_lifetime_300K_fs": 8.7, "electronic_thermal_conductivity_by_wiedemann_franz_300K_W_per_m_K": 37, "plasma_energy_eV": 5.3, "plasma_energy_by_axis_eV": {"a": 6.0, "c": 3.6}, "root_mean_square_fermi_speed_1e6_m_per_s": 0.96, "states_of_both_spins_at_fermi_level_per_eV_per_atom": 0.24, "electron_phonon_coupling_lambda": 0.47, "transport_electron_phonon_coupling": 0.48, "phonon_energy_below_which_half_of_the_transport_coupling_lies_meV": 11, "phonon_energy_below_which_half_of_the_resistivity_at_77K_lies_meV": 8.7}, "ground_state": {"method": "r²SCAN", "program": "dft", "energy_above_hull_meV_per_atom": 0, "magnetic_order": "none"}, "notes_on_the_results": {"notes": ["In μΩ cm, the resistivity is 1207 times the transport coupling, λ_tr, over the square of the plasma energy in eV, times 0.98 for how fully 300 K excites the phonons, and times 0.98 for the rest: the current favours the states that scatter least, and the bands change within kT of the Fermi level. The rise with temperature and the value at 77 K are by Ziman's formula, which at 77 K lay 10 to 80% above the full Boltzmann equation in our tests.", "The wire is a square one along a, the best of three directions at right angles, whose walls scatter every electron diffusely. Wires in other directions may differ: in our two tests on cubic metals, they gave up to 7% more in NiAl, and about twice as much in ReO₃.", "The mean free path isn't scaled to the converged plasma energy, and its convergence with the mesh for the Fermi surface wasn't checked. With an eighth of the points on the mesh for the Fermi surface, the resistivity comes out within 1%, and the wire's differs by 1%. The full mesh's density of states is within 3% of the converged one. The phonons' own mesh wasn't refined. At q = (0, 0, 0.5), q = (0.5, 0, 0.5) and q = (0.5, 0.5, 0.5) in the reciprocal axes of the cell that is given, where a distortion would double the primitive cell, the phonons are merely interpolated, so an instability there could be missed."]}, "run_times": {"this_property": ["r²SCAN single point, 2 runs (8 atoms): 7 s (75 k-points) and 18 s (512 k-points) on 4 vCPUs.", "r²SCAN relaxation (8 atoms, 216 k-points, 5 steps): 26 s on 4 vCPUs (Intel Xeon).", "r²SCAN DFPT electron–phonon coupling with its ground state, Boltzmann resistivity and Eliashberg equations (8 atoms, 216 k-points, 8-point q-mesh, 4,096-point fine k- and q-mesh): 41 min on 60 vCPUs (Intel Xeon).", "Together these used 41 vCPU-hours."]}}